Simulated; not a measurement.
{"formula": "Bi2Te3", "space_group": "R-3m", "property": "a dopant's or impurity's charge states, levels and formation energy", "of": {"defect": "Sr on Bi's site"}, "series": ["Guests on Bi's site in Bi2Te3 (R-3m)", "Sr on Bi's site in different crystals"], "results": {"r²SCAN+rVV10": {"method": {"name": "r²SCAN+rVV10 supercell at one k-point, searched from several starting structures in PBEsol, corrected for its size, and set against HSE06's band edges, with the energies of the states that are stable or nearly so from a larger supercell of 95 atoms at four k-points", "program": "VASP 6.6.1 for the supercells and the alignment of the band edges, and our DFT code for the host's permittivities, gap in HSE06 and competing phases, with our own scripts for the search, the relaxations and the size correction", "known_error": "As it's run here, 23 levels of single acceptors were 0.20 eV from measured ones on average, or 48% of their mean depth, and mostly too deep. It gave no value for 1 more, which may be the harder ones. For impurities of all sorts it missed our pass mark in Ge, since it lacked over a fifth of the levels and it often mistook the change from one guest to another: 29 levels were 24% of the gap off on average, and mostly too high. The tests of the method as it's run here weren't blind: the calculation, and our rules for which values count, were refined after results on those cases had been seen, though nothing was fitted to them. With earlier builds and no larger supercell, a blind test missed our pass mark on 15 acceptors, whose depths were 0.20 eV from measured ones on average (75% of the mean depth), and mostly too large. Formation energies were checked only for 8 interstitial 3d metals in Si, and were 0.43 eV (16%) from measured ones on average, and mostly too low.", "formation_energies": "They are VASP's, all lowered by 0.02 eV, which is our DFT code's difference from it on single points at a charge of −1, each with its own elements. That is because VASP's PAW files here are lighter."}, "values": {"host_band_gap_in_HSE06_eV": 0.84, "stable_charges": [0, -1], "transition_levels": [{"charges": "0/-1", "rests_on": "a hydrogen-like model with r²SCAN's band mass", "above_valence_band_eV": 0.0, "below_conduction_band_eV": 0.84, "kind": "shallow acceptor"}], "formation_energy_with_fermi_level_at_valence_band_top_eV": {"0": 0.93, "-1": 0.93}, "formation_energy_with_fermi_level_in_mid_gap_eV": 0.51, "growth_for_these_energies": {"favours_the_defect": "most", "chemical_potentials_from_elements_at_0_K_eV": {"Sr": -4.04, "Bi": -0.67}, "in_equilibrium_with": ["elemental Te", "solid SrTe from the Materials Project"]}}, "bader_charges": {"method": "Bader's partition of r²SCAN+rVV10's density in our DFT code, on VASP's structures and spins, in units of e. They are usually much smaller than formal charges.", "by_the_cell's_charge": {"−1": {"guest": 1.44, "atom_that_it_replaces": 0.74, "nearest_neighbours": [{"element": "Te", "count": 6, "mean_charge": -0.71, "in_the_perfect_crystal": -0.54}]}}}, "second_code": {"method": "Our DFT code repeated the stable states in r²SCAN+rVV10 as single points on VASP's structures and spins, with its own PAW files and its own energies of the elements. It then searched each for a lower electronic state, with the spin free and the atoms held. The structures, the band edges, any change in a larger supercell and any hydrogen-like estimate are taken from the first calculation, so those aren't checked.", "formation_energy_from_the_elements_in_mid_gap": {"VASP_eV": -2.84, "dft_eV": -2.86, "difference_as_percent": -0.8}, "search_by_charge": {"−1": "It found no state more than 0.05 eV lower."}}}, "HSE06": {"method": {"name": "HSE06 supercell at one k-point, with the atoms relaxed from where r²SCAN+rVV10 left them after a search in PBEsol, and corrected for its size, with r²SCAN+rVV10's changes of energy in a larger supercell of 95 atoms at four k-points", "program": "Our DFT code, after the semilocal runs in VASP 6.6.1, with our own scripts for the search, the relaxations and the size correction", "known_error": "As it's run here, 22 levels of single acceptors were 0.12 eV from measured ones on average, or 29% of their mean depth. It gave no value for 2 more, which may be the harder ones. For impurities of all sorts it missed our pass mark in Ge, since it lacked over a fifth of the levels and it often mistook the change from one guest to another: 30 levels were 24% of the gap off on average, and mostly too high. The tests of the method as it's run here weren't blind: the calculation, and our rules for which values count, were refined after results on those cases had been seen, though nothing was fitted to them."}, "values": {"host_band_gap_eV": 0.86, "stable_charges": [0, -1], "transition_levels": [{"charges": "0/-1", "rests_on": "a hydrogen-like model with r²SCAN's band mass", "above_valence_band_eV": 0.0, "below_conduction_band_eV": 0.86, "kind": "shallow acceptor"}]}}, "DD-RSH-CAM": {"method": {"name": "DD-RSH-CAM supercell at one k-point, with the atoms relaxed from where r²SCAN+rVV10 left them after a search in PBEsol, and corrected for its size, with r²SCAN+rVV10's changes of energy in a larger supercell of 95 atoms at four k-points", "program": "Our DFT code, after the semilocal runs in VASP 6.6.1, with our own scripts for the search, the relaxations and the size correction", "known_error": "As it's run here, 20 levels of single acceptors were 0.53 eV from measured ones on average, or 122% of their mean depth, and mostly too deep. We count that as a miss. It gave no value for 4 more, which may be the harder ones. For impurities of all sorts it missed our pass mark in Ge, since it lacked over a fifth of the levels and it often mistook the change from one guest to another: 30 levels were 23% of the gap off on average, and mostly too high. The tests of the method as it's run here weren't blind: the calculation, and our rules for which values count, were refined after results on those cases had been seen, though nothing was fitted to them."}, "values": {"host_band_gap_eV": 0.7, "stable_charges": [0, -1], "transition_levels": [{"charges": "0/-1", "rests_on": "a hydrogen-like model with r²SCAN's band mass", "above_valence_band_eV": 0.0, "below_conduction_band_eV": 0.7, "kind": "shallow acceptor"}]}}}, "agreement": "The functionals r²SCAN+rVV10, HSE06 and DD-RSH-CAM agree that this defect can turn negative (an acceptor level), and that it is stable at a charge of 0 and −1. A level counts here however deep it is, and needn't dope the crystal. The one level that can be compared is (0/−1): r²SCAN+rVV10, HSE06 and DD-RSH-CAM make it shallow by the same hydrogen-like model, and differ by under 1% of the gap. These results aren't independent: the hybrids start from r²SCAN+rVV10's structures and spins, or from each other's, and try no other charge, and r²SCAN+rVV10 takes HSE06's band edges.", "formation_energy_from_the_elements_in_mid_gap": {"about": "The guest comes from its element at 0 K, and any atom that it replaces returns to its own, so no compound limits their chemical potentials. The Fermi level is in the middle of HSE06's gap, and each method has its own lowest charge there. The elements have r²SCAN's structures and magnetic orders in each method, but for weak moments and moves worth under 0.05 eV, and any change that r²SCAN found in a larger supercell is added in each. Unless it's noted otherwise, the r²SCAN and rev-vdW-DF2 values are VASP's, shifted by our DFT code's difference from it on single points in r²SCAN. The HSE06 value comes from the same code and supercells as its levels, with no dispersion forces. The rev-vdW-DF2 value comes from single points in VASP on r²SCAN's structures and spins, at each charge within 0.5 eV of the lowest in r²SCAN. HSE06's and rev-vdW-DF2's formation energies haven't been checked against measurements.", "r²SCAN+rVV10": {"program": "VASP, shifted towards our DFT code", "charge": -1, "energy_eV": -2.86}, "HSE06": {"program": "our DFT code", "charge": -1, "energy_eV": -2.79, "by_charge_with_fermi_level_at_valence_band_top_eV": {"−1": -2.36}}, "rev-vdW-DF2": {"program": "VASP, shifted towards our DFT code", "charge": -1, "energy_eV": -2.45}, "agreement": {"on_the_sign": "they agree", "spread_eV": 0.41, "spread_as_percent_of_the_mean_size": 15}}, "explaining_quantities": {"about": "These are for the first supercell, and the charges that came out stable, except those whose energy is only an estimate. Each functional relaxes from the last one's structure, and stops once it's predicted to gain under 8 meV more (16 in r²SCAN, after its first step), so distances may be a few hundredths of an Å off its own minimum, or still the last one's. One k-point can split bonds that should be equal, by as much as 6% for a soft centre in a narrow gap, and so a splitting of that size doesn't show a real distortion. A guest's move off its site may be false too. Orbitals are Kohn–Sham ones at the supercell's one k-point, which misses the band edges, and count from that functional's own valence-band top with no correction for the cell's charge, so they aren't transition levels. The nearest atoms needn't all be bonded.", "host_band_edges_on_r²SCAN+rVV10's_structure_with_the_mean_potentials_aligned": {"r²SCAN+rVV10": {"valence_band_top_eV": 0.0, "conduction_band_bottom_eV": 0.66}, "HSE06": {"valence_band_top_eV": -0.18, "conduction_band_bottom_eV": 0.66}}, "host_static_permittivity_in_r²SCAN_principal_values": [23.5, 102.9, 102.9], "r²SCAN+rVV10": {"moments_and_shares": "within VASP's atomic spheres", "nearest_atoms_of_the_replaced_atom_Å": {"Te": [3.05, 3.08, 3.11, 3.25, 3.27, 3.28]}, "by_charge": {"-1": {"no_atom_moved_in_this_functional": true, "nearest_atoms_Å": {"Te": [3.25, 3.25, 3.26, 3.28, 3.3, 3.31]}, "guest_off_its_site_Å": 0.06, "largest_move_of_a_host_atom_Å": 0.19, "the_cell's_moment_μB": 0, "highest_filled_orbital": {"eV": -0.3, "percent_on_the_guest": 0}, "lowest_empty_orbital": {"eV": 1.19, "percent_on_the_guest": 0}}}}, "HSE06": {"moments_and_shares": "Hirshfeld's and Voronoi's, in our DFT code", "nearest_atoms_of_the_replaced_atom_Å": {"Te": [3.05, 3.07, 3.09, 3.25, 3.27, 3.27]}, "by_charge": {"-1": {"nearest_atoms_Å": {"Te": [3.27, 3.27, 3.27, 3.27, 3.29, 3.31]}, "guest_off_its_site_Å": 0.05, "largest_move_of_a_host_atom_Å": 0.2, "the_cell's_moment_μB": 0, "highest_filled_orbital": {"eV": -0.29, "percent_on_the_guest": 1}, "lowest_empty_orbital": {"eV": 1.48, "percent_on_the_guest": 0}}}}, "DD-RSH-CAM": {"moments_and_shares": "Hirshfeld's and Voronoi's, in our DFT code", "nearest_atoms_of_the_replaced_atom_Å": {"Te": [3.05, 3.08, 3.11, 3.25, 3.27, 3.28]}, "by_charge": {"-1": {"no_atom_moved_in_this_functional": true, "nearest_atoms_Å": {"Te": [3.25, 3.25, 3.26, 3.28, 3.3, 3.31]}, "guest_off_its_site_Å": 0.06, "largest_move_of_a_host_atom_Å": 0.19, "the_cell's_moment_μB": 0, "highest_filled_orbital": {"eV": -0.32, "percent_on_the_guest": 1}, "lowest_empty_orbital": {"eV": 1.29, "percent_on_the_guest": 0}}}}}, "structure": {"host": {"relaxed_in": "r²SCAN+rVV10", "relaxed_by": "our DFT code", "cell": {"a": 4.395, "c": 31.38}, "sites": [["Bi", "6c", 0, 0, 0.3984], ["Te", "3a", 0, 0, 0], ["Te", "6c", 0, 0, 0.2137]], "starting_structure": "a measured one from the Crystallography Open Database"}, "defect_in_r²SCAN+rVV10": {"supercell_vectors_Å": [[-10.987, 3.806, 0.0], [-2.197, 6.344, -10.46], [-2.197, -8.881, -10.46]], "the_16_nearest_atoms_from_the_guest_by_charge_Å": {"-1": [["Te", 0.0, 2.61, 1.93], ["Te", 2.29, -1.4, 1.84], ["Te", -2.33, -1.41, 1.8], ["Te", -0.04, -2.57, -2.03], ["Te", -2.24, 1.31, -2.05], ["Te", 2.25, 1.34, -2.03], ["Bi", 2.16, 3.78, 0.13], ["Bi", -2.16, 3.79, 0.12], ["Bi", -4.38, -0.04, 0.06], ["Bi", 4.39, -0.06, 0.09], ["Bi", 2.2, -3.81, 0.06], ["Bi", -2.23, -3.82, 0.07], ["Bi", 2.2, -1.26, -4.04], ["Bi", -2.18, -1.25, -4.06], ["Bi", 0.01, 2.55, -4.05], ["Te", 0.03, -2.49, 4.62]]}}}, "notes": {"on all the methods": ["Charges from +1 to −1 were calculated, in a supercell of 50 atoms whose images lie 11.6 Å apart. There, at one mean-value k-point, away from Γ, VASP relaxed 24 defect structures with PBEsol, and then, with r²SCAN+rVV10, the best at each charge that the defect held. A relaxation stops, often at its first step in the second functional, once it is predicted to gain under 4 meV more in the first or 8 meV in the second (16 after its first step), and that gain is counted. One that runs out of steps may have up to 50 meV left. The size correction (after Kumagai and Oba) uses a static permittivity of 23 to 103 by axis. Of the structures in PBEsol, 4 began from random distortions, at a charge of −1. Where PBEsol left other forms near the best there, the lowest few were relaxed in r²SCAN+rVV10 too. That stage found no clearly lower state that is counted.", "Only the nearest neighbours are listed, so longer bonds may be left out.", "Every value leaves out spin–orbit coupling, which in r²SCAN+rVV10 narrows the host's gap by 0.60 eV (88%).", "The host was relaxed with its symmetry kept. On a coarser k-mesh that both codes took, VASP's gap with the supercell's PAW files differs from our DFT code's in HSE06 by −0.060 eV (−7.1%), and in DD-RSH-CAM by −0.023 eV (−3.4%). The conduction-band bottom is set by our DFT code's gap, so depths below it from VASP's cells would change by as much against VASP's own.", "DD-RSH-CAM's share of exact exchange comes from the electronic permittivity in r²SCAN, and wasn't made self-consistent. Fitted to the screening in the random-phase approximation on r²SCAN's bands, its inverse range is 1.16 Å⁻¹.", "Spin–orbit coupling closes the host's gap in r²SCAN, or nearly does, and may invert its bands, so that gap's change may understate how far the edges move.", "The search can still miss a lower structure. In 91 settled defects of a random sample, twelve further random starting structures at each charge that they held lowered the least energy at some Fermi level by over 0.1 eV in 11, in r²SCAN's first supercell. The median of those falls was 0.4 eV (17% of the gap), and the largest 1.9 eV. Counting unstable charges too, 27 of 424 states fell by over 0.1 eV. This record's values include no such further random structures.", "To scale any error here, 0.1 eV is 12% of this crystal's gap in HSE06. The tests and other runs of ours that the methods' notes cite mostly used earlier builds of the programs."], "on r²SCAN+rVV10": ["Aligned by the mean electrostatic potential, HSE06's valence-band top lies 0.18 eV below r²SCAN+rVV10's, and its conduction-band bottom level with r²SCAN+rVV10's, whose gap is 0.66 eV with the supercell's settings. Unless it is said below, a deep level stays put while those edges move, so its depth changes by that edge's shift.", "With r²SCAN+rVV10, VASP also relaxed the states that are stable or nearly so in a larger supercell, of 95 atoms whose images lie 15.2 Å apart, and corrected them likewise. That changed their energies by −0.16 eV at −1. In that cell they and the perfect crystal were last relaxed with four k-points in place of one, which by itself changed their energies by up to 0.17 eV. The results include those changes, while the structures are the first cell's. Any other charge takes the change of the nearest one that was repeated. Counting from the valence-band top, the first cell alone gave (0/−1) shallow, under 0.01 eV from the valence-band top by a hydrogen-like model. A still larger cell might move the formation energy by up to as much again, either way.", "The level (0/−1) is shallow: no deeper state of its hole was found by a search that began in PBEsol, and a hydrogen-like model with a calculated band mass of 0.22 free-electron masses binds it by under 0.01 eV.", "At a charge of −1, it has 6 Te at 3.25 to 3.31 Å, where Bi had 6 Te at 3.06 to 3.26 Å.", "With the Fermi level at the valence-band top, the formation energy is 1.84 eV at a charge of +1. By these runs that charge is never stable, and in a larger cell the defect may not keep it.", "The chemical potentials rest on energies at 0 K in r²SCAN+rVV10, by our DFT code, of the elements, the host and any competing phases, each relaxed within its symmetry and searched for lower magnetic states in small cells. Those phases were picked from lists of known and predicted crystals by earlier calculations and learned potentials' estimates, so one may have been missed. Unmeasured cells that seem to be only the host with a little of the guest weren't counted."], "on HSE06": ["Our DFT code then relaxed the perfect cell and three of the defect's structures in HSE06, on the same lattice but without dispersion forces. The perfect cell's atoms moved by up to 0.03 Å, which gained 0.03 eV, and the defect's structures were given the same moves beforehand. The valence-band top and the gap of 0.86 eV are HSE06's by our DFT code for the crystal's own cell, whose atoms were relaxed likewise, but on a k-mesh and with its symmetry kept. That widened the gap by 0.02 eV.", "At each structure's end our DFT code searched for a lower electronic state, with the net spin free. The atoms were held in that search, so it can miss a state that is lower only once they have moved. For the states that count it found none more than 0.03 eV lower.", "With r²SCAN+rVV10, VASP also relaxed the states that are stable or nearly so in a larger supercell, of 95 atoms whose images lie 15.2 Å apart, and corrected them likewise. That changed their energies by −0.16 eV at −1. In that cell they and the perfect crystal were last relaxed with four k-points in place of one, which by itself changed their energies by up to 0.17 eV. HSE06 wasn't run in that cell, and its energies at those charges are given the same changes. Any other charge takes the change of the nearest one that was repeated.", "As the Fermi level rises through the gap, the defect's charge goes from 0 to −1. (0/−1) is shallow: no deeper state of its hole was found, and a hydrogen-like model with a calculated band mass of 0.22 free-electron masses binds it by under 0.01 eV. No positive state was found to be stable in the gap (though the crossing (+1/−1) lies only 0.36 eV inside the valence band).", "Counting from the valence-band top, the study from r²SCAN+rVV10's energies, in HSE06's gap of 0.84 eV on r²SCAN's structure, has (0/−1) shallow, under 0.01 eV from the valence-band top by a hydrogen-like model.", "At a charge of −1, it has 6 Te at 3.27 to 3.31 Å, where Bi had 6 Te at 3.05 to 3.25 Å.", "At a charge of +1 it can rearrange, but the best such structure that was found misses being stable by 0.73 eV where it comes nearest: it has 6 Te at 3.16 to 3.30 Å, where Bi had 6 Te at 3.05 to 3.25 Å, and lies 0.4 Å off the site, and 2 Te atoms have moved 0.8 to 0.9 Å off their sites, and two Te have formed a bond of 2.82 Å.", "In HSE06 some of the charge is in a band at a charge of 0, so that state is left out.", "The defect's own relaxation in HSE06 gained 0.04 eV at +1 and 0.01 eV at −1.", "These further numbers aren't settled. A state at a charge of 0 isn't counted, since some of the charge is in a band. If it is counted, then by HSE06's own states, at +1, 0 and −1, (0/−1) lies 0.18 eV inside the valence band. The energy of so spread a hole depends on the cell. At its one k-point, the perfect crystal's highest filled level lies 0.29 eV below the valence-band top, and the hole gains up to 0.07 eV by exchange with itself.", "A shallow level's depth isn't the hybrid's own, since the model takes the mass and permittivity that the study in r²SCAN used."], "on DD-RSH-CAM": ["Our DFT code then relaxed the perfect cell and three of the defect's structures in DD-RSH-CAM, on the same lattice but without dispersion forces. The perfect cell's atoms hardly moved. The valence-band top and the gap of 0.70 eV are DD-RSH-CAM's by our DFT code for the crystal's own cell, whose atoms were relaxed likewise, but on a k-mesh and with its symmetry kept. That hardly changed the gap. DD-RSH-CAM's share of exact exchange falls from 100% at short range to 4% at long range, which is the inverse of the crystal's electronic permittivity, and is half way between at 0.4 Å.", "At each structure's end our DFT code searched for a lower electronic state, with the net spin free. The atoms were held in that search, so it can miss a state that is lower only once they have moved. For the states that count it found none more than 0.03 eV lower.", "With r²SCAN+rVV10, VASP also relaxed the states that are stable or nearly so in a larger supercell, of 95 atoms whose images lie 15.2 Å apart, and corrected them likewise. That changed their energies by −0.16 eV at −1. In that cell they and the perfect crystal were last relaxed with four k-points in place of one, which by itself changed their energies by up to 0.17 eV. DD-RSH-CAM wasn't run in that cell, and its energies at those charges are given the same changes. Any other charge takes the change of the nearest one that was repeated.", "As the Fermi level rises through the gap, the defect's charge goes from 0 to −1. (0/−1) is shallow: no deeper state of its hole was found, and a hydrogen-like model with a calculated band mass of 0.22 free-electron masses binds it by under 0.01 eV. No positive state was found to be stable in the gap (though the crossing (+1/−1) lies only 0.50 eV inside the valence band).", "Counting from the valence-band top, the study from r²SCAN+rVV10's energies, in HSE06's gap of 0.8 eV, has (0/−1) shallow, under 0.01 eV from the valence-band top by a hydrogen-like model.", "At a charge of −1, it has 6 Te at 3.25 to 3.31 Å, where Bi had 6 Te at 3.06 to 3.26 Å.", "In DD-RSH-CAM some of the charge is in a band at a charge of 0, so that state is left out.", "The defect's own relaxation in DD-RSH-CAM gained 0.01 eV at +1 and 0.00 eV at −1.", "These further numbers aren't settled. A state at a charge of 0 isn't counted, since some of the charge is in a band. If it is counted, then by DD-RSH-CAM's own states, at +1, 0 and −1, (0/−1) lies 0.22 eV inside the valence band. The energy of so spread a hole depends on the cell. At its one k-point, the perfect crystal's highest filled level lies 0.32 eV below the valence-band top, and the hole gains up to 0.07 eV by exchange with itself.", "A shallow level's depth isn't the hybrid's own, since the model takes the mass and permittivity that the study in r²SCAN used."]}, "run_times": ["HSE06 single point, with a search for lower states, in our DFT code (50 atoms): 195 s on 8 vCPUs (AMD EPYC).", "HSE06 relaxation, with a search for lower states, in our DFT code (50 atoms): 16 s on one H200.", "HSE06 band edges of the host in our DFT code, 2 runs (5 atoms): 8 to 13 s each on 16 vCPUs (AMD EPYC, Intel Xeon).", "HSE06 relaxation of the host's own cell in our DFT code (5 atoms): 56 s on 8 vCPUs (Intel Xeon).", "HSE06 relaxation, with a search for lower states, in our DFT code, 3 runs (50 atoms): 269 to 459 s each on 8 vCPUs (AMD EPYC, Intel Xeon).", "DD-RSH-CAM single point, with a search for lower states, in our DFT code (50 atoms): 228 s on 8 vCPUs (AMD EPYC).", "DD-RSH-CAM relaxation, with a search for lower states, in our DFT code, 4 runs (50 atoms): 136 to 507 s each on 8 vCPUs (AMD EPYC, Intel Xeon).", "DD-RSH-CAM band edges of the host in our DFT code (5 atoms): 8 s on 16 vCPUs (AMD EPYC).", "DD-RSH-CAM relaxation of the host's own cell in our DFT code (5 atoms): 15 s on 8 vCPUs (AMD EPYC).", "HSE06 single point of a reference in our DFT code, 2 runs (1 to 2 atoms): 14 to 16 s each on 8 vCPUs (AMD EPYC, Intel Xeon).", "r²SCAN+rVV10 single point, with a search for lower states, in our DFT code, 2 runs (50 atoms): 40 to 119 s each on 8 vCPUs (AMD EPYC, Intel Xeon).", "r²SCAN+rVV10 single point of a reference in our DFT code, 2 runs (1 to 2 atoms): 5 to 6 s each on 8 vCPUs (Intel Xeon)."]}